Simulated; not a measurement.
{"formula": "KNb2Cl11", "space_group": "P-1", "property": "electric field gradients and quadrupole couplings", "method": {"name": "r²SCAN+rVV10", "program": "dft", "known_error": "In our tests on 74 crystals, 83 quadrupole couplings of various elements lay typically 10% from the measured ones, and within 25% four times in five, though small ones can be far off."}, "notes": ["The gradients are for atoms at rest. Vzz is the tensor's principal value of largest size. A coupling is the size of eQVzz/h, for the isotope's tabulated quadrupole moment Q (Stone, IAEA, INDC(NDS)-0833, 2021). A site's number counts its element's sites in the structure's order.", "The remaining notes are on the crystal's structure and ground state.", "The gap of a halide in r²SCAN+rVV10 is typically 25 to 35% too narrow, by our tests."], "caution": "Some of these results are doubtful; see the notes after them.", "values": {"sites": {"K": {"Vzz_1e21_V_per_m2": -0.54, "asymmetry": 0.58, "isotope": "39K", "quadrupole_coupling_size_MHz": 0.789, "highest_NQR_line_MHz": 0.416}, "Nb1": {"Vzz_1e21_V_per_m2": 1.91, "asymmetry": 0.93, "isotope": "93Nb", "quadrupole_coupling_size_MHz": 14.8, "highest_NQR_line_MHz": 2.28}, "Nb2": {"Vzz_1e21_V_per_m2": -9.19, "asymmetry": 0.47, "isotope": "93Nb", "quadrupole_coupling_size_MHz": 71.1, "highest_NQR_line_MHz": 11.6}, "Cl1": {"Vzz_1e21_V_per_m2": 6.55, "asymmetry": 0.9, "Vzz_axis": "towards a neighbouring Nb", "isotope": "35Cl", "quadrupole_coupling_size_MHz": 12.9, "highest_NQR_line_MHz": 7.3}, "Cl2": {"Vzz_1e21_V_per_m2": 7.28, "asymmetry": 0.06, "Vzz_axis": "towards a neighbouring Nb", "isotope": "35Cl", "quadrupole_coupling_size_MHz": 14.4, "highest_NQR_line_MHz": 7.2}, "Cl3": {"Vzz_1e21_V_per_m2": 8.0, "asymmetry": 0.24, "Vzz_axis": "towards a neighbouring Nb", "isotope": "35Cl", "quadrupole_coupling_size_MHz": 15.8, "highest_NQR_line_MHz": 7.98}, "Cl4": {"Vzz_1e21_V_per_m2": 5.28, "asymmetry": 0.47, "Vzz_axis": "towards a neighbouring Nb", "isotope": "35Cl", "quadrupole_coupling_size_MHz": 10.4, "highest_NQR_line_MHz": 5.4}, "Cl5": {"Vzz_1e21_V_per_m2": 6.73, "asymmetry": 0.06, "Vzz_axis": "at 14° to its shortest bond (to Nb)", "isotope": "35Cl", "quadrupole_coupling_size_MHz": 13.3, "highest_NQR_line_MHz": 6.65}, "Cl6": {"Vzz_1e21_V_per_m2": 8.68, "asymmetry": 0.11, "Vzz_axis": "towards a neighbouring Nb", "isotope": "35Cl", "quadrupole_coupling_size_MHz": 17.1, "highest_NQR_line_MHz": 8.59}, "Cl7": {"Vzz_1e21_V_per_m2": -12.2, "asymmetry": 0.34, "Vzz_axis": "at 90° to its shortest bond (to Nb)", "isotope": "35Cl", "quadrupole_coupling_size_MHz": 24.0, "highest_NQR_line_MHz": 12.2}, "Cl8": {"Vzz_1e21_V_per_m2": 6.63, "asymmetry": 0.13, "Vzz_axis": "towards a neighbouring Nb", "isotope": "35Cl", "quadrupole_coupling_size_MHz": 13.1, "highest_NQR_line_MHz": 6.56}, "Cl9": {"Vzz_1e21_V_per_m2": 6.93, "asymmetry": 0.65, "Vzz_axis": "at 13° to its shortest bond (to Nb)", "isotope": "35Cl", "quadrupole_coupling_size_MHz": 13.7, "highest_NQR_line_MHz": 7.31}, "Cl10": {"Vzz_1e21_V_per_m2": 7.95, "asymmetry": 0.04, "Vzz_axis": "towards a neighbouring Nb", "isotope": "35Cl", "quadrupole_coupling_size_MHz": 15.7, "highest_NQR_line_MHz": 7.85}, "Cl11": {"Vzz_1e21_V_per_m2": 6.71, "asymmetry": 0.11, "Vzz_axis": "at 14° to its shortest bond (to Nb)", "isotope": "35Cl", "quadrupole_coupling_size_MHz": 13.3, "highest_NQR_line_MHz": 6.64}}}, "structure": {"cell": {"a": 6.678, "b": 6.829, "c": 16.9, "alpha": 79.16, "beta": 78.34, "gamma": 85.23}, "sites": [["K", "2i", 0.2436, 0.2416, 0.0099], ["Nb", "2i", 0.167, 0.6713, 0.1647], ["Nb", "2i", 0.3243, 0.8281, 0.5915], ["Cl", "2i", -0.0007, 0.8763, 0.6583], ["Cl", "2i", 0.048, 0.0363, 0.8518], ["Cl", "2i", 0.1029, 0.5149, 0.8489], ["Cl", "2i", 0.0885, 0.6376, 0.3038], ["Cl", "2i", 0.22, 0.7085, 0.4876], ["Cl", "2i", 0.2558, 0.7206, 0.0108], ["Cl", "2i", 0.314, 0.1689, 0.4994], ["Cl", "2i", 0.3809, 0.3814, 0.1676], ["Cl", "2i", 0.4151, 0.5213, 0.6552], ["Cl", "2i", 0.4499, 0.87, 0.1501], ["Cl", "2i", 0.4631, 0.9935, 0.6737]], "relaxed_in": "r²SCAN+rVV10", "starting_structure": "a calculated one from the Materials Project"}, "ground_state": {"method": "r²SCAN+rVV10", "program": "dft", "energy_above_hull_meV_per_atom": 1, "magnetic_order": "none"}, "notes_on_the_results": {"notes": ["By Löwdin's projections, Cl3's p orbital along the axis of Vzz holds 1.69 electrons, and the two across it 1.84 each on average; Cl6's p orbital along the axis of Vzz holds 1.74 electrons, and the two across it 1.90 each on average; Cl7's p orbital along the axis of Vzz holds 1.90 electrons, and the two across it 1.73 each on average. These counts move charge from anions to cations, so they compare only between sites with like neighbours, and to about 0.03 electron. In our tests an imbalance of under 0.2 electron followed the gradient poorly.", "Where the asymmetry is near 1, Vzz's sign and axis say little."]}, "run_times": {"this_property": ["r²SCAN+rVV10 single point with electric field gradients (28 atoms, 60 k-points): 24 s on 16 vCPUs (AMD EPYC).", "r²SCAN+rVV10 single point (28 atoms, 60 k-points): 38 s on 16 vCPUs (AMD EPYC).", "Together these used 17 vCPU-minutes."]}}